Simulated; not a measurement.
{"formula": "MgB2C2", "space_group": "Pnnm", "property": "band gap under pressure", "method": {"name": "r²SCAN, from cells of slightly less and more volume with the shape and atoms relaxed, at 0 K", "program": "dft", "known_error": "In our tests of r²SCAN on nine mostly stiff crystals without moments, the gap's dE/d ln V was on average 1.0 eV from the measured one and its dE/dP 7 meV per GPa, though a soft crystal's error per GPa can be many times that."}, "notes": ["The remaining notes are on the crystal's structure and ground state.", "The gap in r²SCAN is typically 20 to 30% too narrow, by our tests."], "caution": "Some of these results are doubtful; see the notes after them.", "structure": {"cell": {"a": 4.616, "b": 7.204, "c": 2.766}, "sites": [["Mg", "2a", 0, 0, 0], ["B", "4g", 0.3819, 0.23, 0], ["C", "4g", 0.2869, 0.7205, 0]], "relaxed_in": "r²SCAN", "starting_structure": "a calculated one from the Materials Project"}, "values": {"gap_slope_with_pressure_meV_per_GPa": -33.0, "gap_slope_with_log_volume_eV": 4.04, "least_direct_gap_slope_with_log_volume_eV": 0.39, "hydrostatic_bulk_modulus_GPa": 123}, "ground_state": {"method": "r²SCAN", "program": "dft", "energy_above_hull_meV_per_atom": 0, "band_gap_eV": 1.58, "magnetic_order": "none"}, "notes_on_the_results": {"notes": ["With 2% less and more volume (steps of 0.02 in ln V), and the shape and atoms relaxed, the pressure changes by +2.55 and −2.35 GPa, which is a bulk modulus of 123 GPa. Each 1% of volume changes a by 0.20%, b by 0.66% and c by 0.14%.", "The r²SCAN gap changes by −81 meV when squeezed and by +81 meV when stretched, so dE/d ln V is 4.04 eV and dE/dP is −33.0 meV per GPa.", "The least direct gap changes by −11 meV when squeezed and by +4 meV when stretched, so its dE/d ln V is 0.39 eV and its dE/dP is −3.1 meV per GPa. The two sides differ, so that slope is rough.", "A slope of under 1 eV in the volume is within the method's error, so even its sign is unsure."]}, "run_times": {"this_property": ["r²SCAN relaxation in a fixed cell, 6 runs (10 atoms, 400 k-points): from 6 s (2 steps) to 12 s (4 steps) on 16 vCPUs (AMD EPYC), summing to 47 s.", "r²SCAN single point with band energies, 3 runs (10 atoms, 96 k-points, bands at 66 k-points): 7 to 12 s each on 4 vCPUs (AMD EPYC), summing to 31 s.", "Together these used 15 vCPU-minutes."]}}